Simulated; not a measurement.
{"formula": "C6H12N2O3", "space_group": "P-1", "property": "refractive index and optical absorption", "method": {"name": "r²SCAN+rVV10 by independent particles, moved to HSE06's gap, without excitons, local fields, phonons or spin–orbit coupling", "program": "dft", "known_error": "In our tests on three crystals of molecules or rare-gas atoms the refractive index was 6 to 9% too high, partly because their relaxed cells are denser than the measured ones."}, "notes": ["Local fields, which are strong in a molecule or a molecular ion, would lower the index most along its bonds, and can halve the birefringence, though they hardly changed a carbonate's.", "The onsets rest on HSE06's gap, which is too narrow in such crystals, and leave out excitons, which lower a real edge and so take back much of that error, or reverse it. In our two tests, that gap lay 0.3 and 0.4 eV above the measured edge of absorption.", "Coordinates of k are in the reciprocal axes of the conventional cell.", "The remaining notes are on the crystal's structure and ground state.", "In a crystal of molecules, the gap in r²SCAN+rVV10 was typically 35 to 45% narrower than by G₀W₀ in our tests."], "structure": {"cell": {"a": 6.855, "b": 7.277, "c": 8.873, "alpha": 98.18, "beta": 104, "gamma": 116.31}, "sites": [["C", "2i", 0.0436, 0.3199, 0.1518], ["C", "2i", 0.1487, 0.3376, 0.0163], ["C", "2i", 0.1658, 0.2344, 0.268], ["C", "2i", 0.2915, 0.2288, 0.0437], ["C", "2i", 0.3324, 0.7383, 0.6313], ["C", "2i", 0.4321, 0.0854, 0.249], ["H", "2i", 0.0205, 0.2617, 0.8941], ["H", "2i", 0.0363, 0.6898, 0.4749], ["H", "2i", 0.0439, 0.0972, 0.2969], ["H", "2i", 0.0733, 0.474, 0.2162], ["H", "2i", 0.1428, 0.7902, 0.8967], ["H", "2i", 0.2566, 0.9633, 0.5655], ["H", "2i", 0.2645, 0.5026, 0.0217], ["H", "2i", 0.2889, 0.3577, 0.3814], ["H", "2i", 0.3673, 0.365, 0.6485], ["H", "2i", 0.3457, 0.9683, 0.3091], ["H", "2i", 0.396, 0.2423, 0.7726], ["H", "2i", 0.4633, 0.0039, 0.1517], ["O", "2i", 0.2665, 0.5472, 0.6226], ["O", "2i", 0.4001, 0.2503, 0.6637], ["O", "2i", 0.3983, 0.1978, 0.9579], ["N", "2i", 0.2035, 0.8034, 0.5424], ["N", "2i", 0.2884, 0.1686, 0.1797]], "relaxed_in": "r²SCAN+rVV10", "starting_structure": "a measured one from the Crystallography Open Database"}, "values": {"refractive_index_at_long_wavelengths": 1.6, "electronic_permittivity": 2.57, "refractive_index_at_589_nm": 1.62, "refractive_index_at_589_nm_by_polarisation": {"at 56° from a": 1.56, "at 37° from a": 1.61, "at 40° from c": 1.69}, "birefringence_at_long_wavelengths": 0.12, "birefringence_at_589_nm": 0.13, "abbe_number": 54, "onset_of_direct_absorption_at_1_per_μm_eV": 6.21, "onset_above_band_gap_eV": 0.09, "onset_of_direct_absorption_at_10_per_μm_eV": 6.28, "direct_absorption_at_589_nm_per_μm": 0, "efficiency_of_an_ideal_solar_cell_0.5_μm_thick_by_direct_absorption_percent": 0.0}, "ground_state": {"method": "r²SCAN+rVV10", "program": "dft", "energy_above_hull_meV_per_atom": 101, "magnetic_order": "none"}, "notes_on_the_results": {"notes": ["Every transition is moved up by 1.13 eV, which makes the least direct gap 6.19 eV, as in HSE06. The band gap in HSE06 is 6.12 eV, and without phonons nothing is absorbed between the two.", "The transition across r²SCAN+rVV10's least direct gap, at a point near k = (0.02, −0.42, 0.22), is weak: its Kane energy 2|p|²/m is 0.09 eV, as a mean over polarisations. The first transition at that point whose mean Kane energy is 1 eV or more lies 1.00 eV higher. But absorption is strong just above that gap, so the transition across the least direct gap doesn't describe the edge.", "Some polarisation reaches 1 per μm at 6.19 eV, and at 6.48 eV all of them do, a spread of 0.29 eV. The first polarisation lies perpendicular to the ab plane and the last at 19° from a, 89° apart.", "Up to 13 eV, the mean ε₂, smoothed by 0.1 eV, has peaks of 2.2 at 7.2 eV and 1.9 at 10.1 eV.", "The remaining notes are on the crystal's structure and ground state.", "Its volume ends 6% smaller than in the measured structure from which it began. The calculation leaves out thermal and zero-point expansion."]}, "run_times": {"this_property": ["HSE06 single point with band energies (46 atoms, 18 k-points, bands at 7 k-points): 14 s on 16 vCPUs (AMD EPYC).", "r²SCAN+rVV10 single point with independent-particle optics (46 atoms, 48 k-points, 163 bands, k·p interpolation between the k-points): 40 s on 16 vCPUs (Intel Xeon).", "r²SCAN+rVV10 single point with independent-particle optics (46 atoms, 48 k-points, 1 k-point for the optics, 70 empty bands): 22 s on 16 vCPUs (Intel Xeon).", "Together these used 20 vCPU-minutes."]}}